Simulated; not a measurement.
{"formula": "BaBiAuTe3", "space_group": "P2_1/m", "property": "spin–orbit splittings at the band edges", "method": {"name": "r²SCAN with spin–orbit coupling", "program": "dft", "known_error": "In our tests on 11 semiconductors with no atom heavier than tellurium, r²SCAN's split-off energies were typically 5% under the measured ones (in Carrier and Wei, arXiv:cond-mat/0403409), while its gaps are usually too narrow, and its spin splittings have had only one test against measurement (Sakano et al., arXiv:1205.3005)."}, "notes": ["The bands, and so the gap, were made self-consistent with spin–orbit coupling, with no atom moved.", "The remaining notes are on the crystal's structure and ground state.", "Without spin–orbit coupling, the gap in r²SCAN+rVV10 of a compound of Pb, Bi or Po can be far wider than the real one, as it is in PbTe and Bi₂Te₃.", "With spin–orbit coupling a gap in r²SCAN+rVV10 is usually too narrow, so it needn't be nearer the real one than the gap without."], "values": {"r²SCAN_gap_without_the_coupling_eV": 0.66, "r²SCAN_gap_with_the_coupling_eV": 0.0}, "structure": {"cell": {"a": 9.251, "b": 4.527, "c": 9.93, "beta": 102.3}, "sites": [["Ba", "2e", 0.1745, 0.25, 0.2578], ["Bi", "2e", 0.665, 0.25, 0.1468], ["Au", "2e", 0.0687, 0.25, 0.5772], ["Te", "2e", 0.1093, 0.25, 0.8765], ["Te", "2e", 0.5643, 0.25, 0.8288], ["Te", "2e", 0.7533, 0.25, 0.4698]], "relaxed_in": "r²SCAN+rVV10", "starting_structure": "a calculated one from the Alexandria database"}, "ground_state": {"method": "r²SCAN+rVV10", "program": "dft", "energy_above_hull_meV_per_atom": 49, "magnetic_order": "none"}, "notes_on_the_results": {"notes": ["With the coupling any gap is under 0.05 eV in this functional, so there are no band edges to tell of.", "HSE06 with the coupling keeps a gap, of 0.24 eV."]}, "run_times": {"this_property": ["r²SCAN single point, 2 runs (12 atoms): 16 s (30 k-points) and 41 s (96 k-points) on 4 vCPUs (AMD EPYC).", "r²SCAN single point with band energies, 2 runs (12 atoms, 60 k-points): 18 s (bands at 39 k-points) and 39 s (bands at 126 k-points) on 16 vCPUs (Intel Xeon).", "r²SCAN+SOC single point with band energies (12 atoms, 36 k-points, with a search for the band edges over many further k-points): 28 s on 16 vCPUs (AMD EPYC).", "Together these used 26 vCPU-minutes."]}}